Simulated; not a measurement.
{"material": "amorphous Si₂N₂O", "defect": "Ba in place of Si", "method": "These results are calculated by density functional theory, in the hybrid HSE06 unless a key names another functional. The film is modelled by 6 periodic cells, with no surface, which were chosen from 32 for a low energy, a wide gap and few dangling bonds. First the learned potential PET-MAD-S 1.6 quenched 1 from the melt at about 60 K/ps, with springs to keep hot anions from pairing; learned NEP potentials quenched 5 from the melt at about 4 K/ps and a chosen density, with springs against gas molecules, and the learned PET-MAD-S 1.6 annealed those. r²SCAN then aged each by keeping whichever of over 100 local disturbances lowered it, and r²SCAN+rVV10 relaxed it to zero stress. Plain r²SCAN then relaxed its atoms once more. Each site is a random Si atom of a cell. The film only relaxes about the defect, and isn't melted or annealed with it, so an impurity that was there during growth may be bonded otherwise. Our plane-wave PAW DFT code relaxed each charge at fixed volume and spin, first in r²SCAN (500 eV) from distorted starts and from the neighbouring charges' structures, and then in HSE06 (450 eV) from the best of those, at the k-point (¼, ¼, ¼), with Γ too for the band edges. Spin–orbit coupling and zero-point motion are left out. Charged cells have Kumagai and Oba's correction, and vertical levels that of Gake et al., both in our own code, with the film's dielectric constants from perturbation theory in r²SCAN, at Γ in one to three of its cells.", "known_error": "In our tests, mostly on vacancies, H and main-group guests in oxides and nitrides, a site's thermodynamic level in HSE06 moved by 0.05 eV in VASP at the same structures (root mean square), by 0.2 in a cell four times as large, and by 0.2 with 60% more starts, which moved a mean of six sites by 0.1. Most hardly moved, and a few by 1 eV or more. Those starts moved HSE06's vertical levels by 0.4 eV, and formation energies in both HSE06 and r²SCAN by 0.2, apart from two sites in Si₃N₄. Where we compared them, HSE06's gaps of such cells lay from about 1.5 eV under measured ones (SiO₂ and AlN) to about 1 over (Nb₂O₅), so whether a level near an edge is in a real film's gap isn't settled.", "check_against_measurements": "We found no measured level of an identified defect in an amorphous nitride. In HSE06, eleven vertical levels in amorphous oxides were 0.9 eV from measured absorption, photoemission and detrapping energies (root mean square), which misses our bar of 0.6, though an absorption also has the attraction that these leave out. The error in a change was 1.2 eV, against 2.1 for predicting none. HSE06's thermodynamic levels in two silicate glasses failed against redox potentials in melts: under 80% of pairs were in order, and changes were worse than predicting none. A melt compensates each charge and these cells don't, and the errors follow the defect's charge, by about 1 eV for each unit.", "definitions": "A level is the Fermi level at which two relaxed charges are equal in energy, whatever barrier lies between them. A vertical level keeps the atoms of its first charge, and has no attraction between electron and hole. Each method's edges are its own highest filled and lowest empty levels of the same cell with nothing added. They can be tail states, and they and the film's own traps can lie on the miscoordinated atoms that a fast quench leaves. U is the level at which a charge gains an electron less that at which it loses one. It is given only at sites where every carrier is on or beside the defect, and the spin on the Ba changes in both steps with no bond between anions made or broken, so its mean needn't be the difference of the mean levels. A carrier counts as spread if under about half of it lies in a sphere of 15 atoms' volume. So small a cell can't hold a shallow, hydrogen-like state. A state with no unpaired electron is spin-restricted. Each method has its own state of each charge, which is the lowest that it found, except that one with a spread carrier has to be 0.7 eV lower to count, and one with a carrier trapped elsewhere 0.5 eV. Charges that weren't tried can be lower, as the film itself can trap further carriers. A bond is any contact within 0.45 Å of the covalent radii's sum that no third atom bridges at over 80°. Formation energies have the Fermi level at the method's own valence edge, and exchange atoms with bcc Ba and Si. They leave out what the glass itself gained, where undoing the defect shows a gain. If the Ba held all the change, its formal valence would be the charge plus 4. An atom's spin or share is that in its Voronoi cell.", "charges_tried": ["0", "−1", "−2"], "site": "4 of 6", "place_angstrom": [7.82, 0.76, 1.75], "bonds_of_the_Si_that_was_there_in_r2scan": "O at 1.59, O at 1.61, N at 1.70, N at 1.73 Å", "the_host_cells_atoms_by_number_of_bonds_in_r2scan": {"N": {"2": 1, "3": 42, "4": 1}, "O": {"2": 21, "3": 1}, "Si": {"4": 43, "5": 1}}, "structure_before_relaxing_made_from_the_r2scan_host": {"lattice_angstrom": [[10.914, -0.054, 0.13], [-0.053, 10.966, 0.241], [0.13, 0.241, 10.804]], "positions_angstrom": {"N1": [7.07, 7.89, 7.65], "N2": [8.35, 8.56, 3.06], "N3": [9.15, 5.31, 3.82], "N4": [4.66, 2.95, 1.29], "N5": [0.16, 7.31, 9.92], "N6": [0.18, 7.77, 3.77], "N7": [9.4, 1.36, 2.13], "N8": [4.72, 7.59, 9.45], "N9": [7.15, 4.11, 5.3], "N10": [1.96, 6.48, 0.44], "N11": [10.13, 6.5, 1.86], "N12": [2.48, 6.41, 8.42], "N13": [0.32, 10.53, 9.38], "N14": [7.04, 9.57, 5.29], "N15": [10.69, 0.41, 7.08], "N16": [4.58, 2.88, 9.33], "N17": [0.65, 8.8, 1.21], "N18": [1.11, 5.06, 3.79], "N19": [4.57, 0.67, 7.57], "N20": [6.7, 1.43, 5.86], "N21": [6.26, 9.37, 9.93], "N22": [10.74, 10.15, 3.73], "N23": [9.74, 8.45, 8.15], "N24": [2.72, 9.41, 2.91], "N25": [6.81, 4.29, 10.28], "N26": [9.08, 0.67, 4.9], "N27": [0.22, 2.04, 4.36], "N28": [8.83, 8.58, 10.92], "N29": [4.14, 2.86, 6.56], "N30": [2.09, 1.67, 8.58], "N31": [4.63, 4.91, 4.65], "N32": [6.81, 4.12, 2.55], "N33": [9.22, 5.74, 6.67], "N34": [9.28, 2.9, 6.58], "N35": [4.42, 7.42, 1.33], "N36": [1.86, 0.17, 0.3], "N37": [9.03, 4.03, 0.93], "N38": [4.16, 11.0, 5.42], "N39": [3.83, 0.69, 2.48], "N40": [4.1, 5.25, 10.42], "N41": [7.07, 0.14, 3.15], "N42": [5.15, 9.08, 3.41], "N43": [2.75, 3.19, 3.56], "N44": [4.99, 5.14, 7.8], "O45": [4.12, 9.87, 0.55], "O46": [9.26, 8.27, 5.68], "O47": [2.71, 5.19, 6.16], "O48": [7.08, 1.91, 0.96], "O49": [8.5, 10.62, 9.13], "O50": [2.2, 10.32, 7.25], "O51": [0.53, 4.55, 7.42], "O52": [0.39, 3.21, 2.02], "O53": [0.66, 7.03, 6.59], "O54": [3.16, 6.91, 3.8], "O55": [2.4, 3.08, 10.89], "O56": [7.64, 10.5, 0.95], "O57": [7.62, 6.35, 1.67], "O58": [9.33, 3.99, 8.99], "O59": [6.92, 3.19, 7.84], "O60": [5.27, 2.46, 3.88], "O61": [7.24, 6.82, 5.12], "O62": [8.61, 6.26, 9.69], "O63": [4.64, 9.01, 7.33], "O64": [10.91, 2.27, 10.65], "O65": [2.31, 8.95, 9.78], "O66": [3.49, 5.1, 2.18], "Si67": [10.14, 1.57, 5.9], "Si68": [4.92, 8.69, 10.79], "Si69": [10.18, 0.81, 3.57], "Si70": [3.12, 10.66, 1.51], "Si71": [9.83, 4.28, 7.47], "Si72": [10.1, 2.67, 1.21], "Si73": [4.06, 10.4, 3.85], "Si74": [8.49, 4.71, 10.17], "Si75": [4.24, 4.56, 6.29], "Si76": [7.34, 8.14, 6.09], "Si77": [5.95, 3.99, 4.05], "Si78": [0.45, 7.12, 0.78], "Si79": [3.76, 2.05, 8.1], "Si80": [3.02, 5.13, 3.75], "Si81": [7.46, 0.29, 4.84], "Si82": [9.49, 7.61, 9.65], "Si83": [1.08, 3.31, 3.5], "Si84": [1.27, 9.93, 10.63], "Si85": [4.96, 1.43, 6.0], "Si86": [6.85, 9.4, 3.58], "Si87": [3.91, 3.59, 10.72], "Si88": [3.82, 10.33, 7.02], "Si89": [7.53, 2.85, 6.39], "Si90": [4.01, 2.37, 2.79], "Si91": [1.83, 7.37, 9.63], "Si92": [4.12, 6.09, 8.93], "Si93": [8.19, 5.49, 5.26], "Si94": [9.91, 10.19, 8.44], "Si95": [9.74, 8.76, 4.12], "Si96": [0.96, 9.08, 2.88], "Si97": [5.79, 8.5, 8.45], "Si98": [8.3, 4.97, 2.28], "Si99": [8.69, 7.56, 1.66], "Si100": [5.88, 3.93, 8.82], "Si101": [3.5, 6.02, 0.91], "Si102": [1.57, 5.78, 7.13], "Si103": [6.31, 3.32, 1.07], "Si104": [1.55, 1.88, 10.25], "Si105": [3.93, 7.98, 2.88], "Si106": [10.0, 7.32, 6.88], "Si107": [7.79, 9.88, 10.4], "Si108": [1.26, 0.34, 7.84], "Si109": [10.73, 6.05, 3.49], "Ba110": [7.82, 0.76, 1.75]}}, "gap_in_hse06_ev": 4.78, "gap_in_r2scan_ev": 3.81, "levels": [{"charges": "0/−1", "above_valence_edge_in_hse06_ev": 0.92, "below_conduction_edge_in_hse06_ev": 3.86, "above_valence_edge_in_r2scan_ev": 0.54, "notes_on_hse06": ["Here the spin changes on the atoms beside the Ba, and hardly on the Ba itself."]}, {"charges": "−1/−2", "above_valence_edge_in_hse06_ev": 1.34, "below_conduction_edge_in_hse06_ev": 3.44, "above_valence_edge_in_r2scan_ev": 0.91, "notes_on_hse06": ["Here the spin changes on the atoms beside the Ba, and hardly on the Ba itself."]}], "vertical_levels": [{"from_charge": "−1", "to_charge": "−2", "above_valence_edge_in_hse06_ev": 2.73, "below_conduction_edge_in_hse06_ev": 2.05}], "states_in_hse06": [{"charge": "0", "unpaired_electrons": 0, "carriers": "on or beside the defect", "lowest_of_the_charges_tried_at_fermi_levels": "below 0.92 eV", "formation_energy_in_r2scan_ev": 5.62, "bonds_of_the_added_Ba": "N at 2.61, O at 2.64, O at 2.69, O at 2.71, O at 2.72, N at 2.77, N at 2.83, N at 2.85, N at 2.87, N at 3.11, N at 3.23 Å", "new_bonds_between_anions": ["N7–O48 at 1.49 Å"], "other_minima": [{"uncorrected_energy_over_this_in_hse06_ev": -0.28, "unpaired_electrons": 2, "carriers": "some trapped elsewhere in the film"}, {"uncorrected_energy_over_this_in_hse06_ev": -0.16, "unpaired_electrons": 0, "carriers": "some trapped elsewhere in the film"}], "unpaired_electrons_tried_in_either_method": [0, 2], "starts": {"HSE06": 6, "r²SCAN": 16}, "largest_force_ev_per_angstrom": 0.012, "relaxed_positions_of_atoms_that_moved_over_0.15_angstrom": {"N1": [6.51, 7.41, 7.48], "N2": [8.39, 8.76, 2.92], "N4": [4.95, 2.78, 1.35], "N5": [0.09, 7.2, 9.85], "N6": [0.18, 7.9, 3.63], "N7": [9.19, 1.95, 2.2], "N8": [4.39, 7.49, 9.45], "N12": [2.38, 6.15, 8.47], "N14": [7.14, 9.63, 5.83], "N15": [10.52, 0.47, 7.13], "N16": [4.65, 2.75, 9.39], "N17": [0.44, 8.81, 1.02], "N21": [6.02, 9.19, 9.69], "N22": [10.64, 10.32, 3.45], "N23": [9.56, 8.46, 8.13], "N24": [2.58, 9.27, 2.63], "N25": [6.94, 4.01, 10.36], "N32": [6.96, 4.09, 2.62], "N37": [9.1, 4.23, 0.87], "N38": [4.32, 11.04, 5.42], "N40": [4.12, 5.13, 10.51], "N41": [6.65, 0.1, 3.39], "N42": [5.2, 9.08, 3.25], "N44": [4.94, 5.0, 7.9], "O46": [9.54, 8.43, 5.61], "O48": [7.9, 1.79, 1.46], "O49": [8.39, 10.55, 9.35], "O50": [2.08, 10.52, 7.11], "O51": [0.53, 4.47, 7.21], "O52": [0.5, 3.32, 2.04], "O55": [2.6, 2.91, 11.09], "O56": [6.93, 9.91, 1.09], "O61": [7.37, 6.93, 5.0], "O62": [8.43, 6.27, 9.63], "O63": [4.27, 8.93, 7.28], "O64": [11.01, 2.36, 10.76], "O65": [2.2, 8.87, 9.62], "Si68": [4.73, 8.62, 10.72], "Si69": [10.02, 0.99, 3.54], "Si72": [10.19, 2.98, 1.21], "Si73": [4.88, 10.7, 3.85], "Si76": [6.96, 8.08, 6.09], "Si81": [7.37, 0.17, 4.97], "Si86": [6.81, 9.6, 2.76], "Si87": [4.11, 3.46, 10.84], "Si88": [3.71, 10.38, 6.92], "Si92": [4.02, 5.9, 8.99], "Si94": [9.76, 10.18, 8.45], "Si96": [0.91, 9.13, 2.68], "Si97": [5.42, 8.29, 8.3], "Si103": [6.64, 3.11, 1.23], "Si107": [7.45, 9.57, 10.38], "Ba110": [9.52, -0.12, 0.64]}}, {"charge": "−1", "unpaired_electrons": 1, "carriers": "on or beside the defect", "lowest_of_the_charges_tried_at_fermi_levels": "above 0.92 eV and below 1.34 eV", "formation_energy_in_r2scan_ev": 6.16, "correction_included_in_hse06_ev": -0.04, "bonds_of_the_added_Ba": "N at 2.38, O at 2.70, O at 2.71, O at 2.72, N at 2.85, N at 2.89, N at 2.92, O at 2.92, N at 3.02, N at 3.10, N at 3.30 Å", "atoms_with_most_spin": [{"atom": "O48", "spin": 0.73, "from_the_added_atom_angstrom": 2.9, "bonds": "Si at 1.64, Ba at 2.92 Å"}, {"atom": "N25", "spin": 0.21, "from_the_added_atom_angstrom": 5.0, "bonds": "Si at 1.75, Si at 1.80, Si at 1.81 Å"}], "other_minima": [{"uncorrected_energy_over_this_in_hse06_ev": -0.26, "unpaired_electrons": 1, "carriers": "some trapped elsewhere in the film"}], "unpaired_electrons_tried_in_either_method": [1], "starts": {"HSE06": 4, "r²SCAN": 12}, "largest_force_ev_per_angstrom": 0.014, "relaxed_positions_of_atoms_that_moved_over_0.15_angstrom": {"N1": [6.6, 7.5, 7.48], "N2": [8.43, 8.73, 2.93], "N7": [9.63, 1.69, 2.3], "N8": [4.44, 7.53, 9.42], "N12": [2.39, 6.23, 8.45], "N14": [7.16, 9.63, 5.66], "N15": [10.53, 0.46, 7.16], "N17": [0.45, 8.83, 1.06], "N18": [1.18, 5.16, 3.91], "N21": [6.05, 9.23, 9.69], "N22": [10.75, 10.23, 3.58], "N23": [9.57, 8.45, 8.15], "N24": [2.62, 9.27, 2.63], "N27": [0.28, 2.11, 4.48], "N28": [8.73, 8.46, 10.9], "N38": [4.34, 11.06, 5.4], "N41": [6.7, 0.16, 3.32], "N42": [5.23, 9.11, 3.26], "O46": [9.51, 8.37, 5.62], "O48": [7.28, 1.85, 0.67], "O49": [8.41, 10.54, 9.36], "O50": [2.11, 10.51, 7.11], "O52": [0.53, 3.56, 2.05], "O55": [2.5, 2.99, 11.0], "O56": [6.93, 9.86, 1.12], "O61": [7.36, 6.89, 4.99], "O63": [4.33, 8.96, 7.25], "O64": [11.0, 2.36, 10.76], "O65": [2.23, 8.92, 9.65], "Si68": [4.76, 8.66, 10.72], "Si69": [10.24, 0.94, 3.61], "Si72": [10.24, 2.88, 1.34], "Si73": [4.93, 10.75, 3.82], "Si76": [7.01, 8.1, 6.04], "Si86": [6.86, 9.59, 2.78], "Si88": [3.74, 10.39, 6.9], "Si92": [4.02, 5.97, 8.96], "Si96": [0.94, 9.09, 2.73], "Si97": [5.47, 8.34, 8.29], "Si103": [6.42, 3.17, 1.12], "Si107": [7.48, 9.57, 10.4], "Ba110": [9.48, -0.07, 0.71]}}, {"charge": "−2", "unpaired_electrons": 0, "lowest_of_the_charges_tried_at_fermi_levels": "above 1.34 eV", "formation_energy_in_r2scan_ev": 7.07, "correction_included_in_hse06_ev": 0.35, "bonds_of_the_added_Ba": "N at 2.36, O at 2.47, O at 2.69, O at 2.71, O at 2.74, N at 2.98, N at 3.03, N at 3.20, N at 3.23, N at 3.28 Å", "unpaired_electrons_tried_in_either_method": [0], "starts": {"HSE06": 2, "r²SCAN": 7}, "largest_force_ev_per_angstrom": 0.023, "relaxed_positions_of_atoms_that_moved_over_0.15_angstrom": {"N1": [6.5, 7.45, 7.48], "N2": [8.43, 8.72, 2.96], "N7": [9.74, 1.73, 2.32], "N8": [4.35, 7.54, 9.45], "N12": [2.37, 6.24, 8.45], "N14": [7.18, 9.65, 5.81], "N15": [10.51, 0.48, 7.17], "N17": [0.42, 8.85, 1.07], "N18": [1.18, 5.15, 3.94], "N21": [6.02, 9.19, 9.7], "N23": [9.57, 8.45, 8.15], "N24": [2.6, 9.25, 2.63], "N27": [0.3, 2.11, 4.51], "N32": [6.9, 3.99, 2.55], "N38": [4.33, 11.06, 5.43], "N41": [6.7, 0.08, 3.38], "O46": [9.52, 8.38, 5.63], "O48": [7.29, 1.71, 0.77], "O49": [8.34, 10.49, 9.32], "O50": [2.08, 10.53, 7.13], "O52": [0.55, 3.65, 2.05], "O55": [2.52, 2.99, 11.03], "O56": [6.85, 9.72, 1.14], "O61": [7.36, 6.92, 5.02], "O63": [4.27, 8.96, 7.27], "O64": [11.01, 2.42, 10.75], "O65": [2.19, 8.99, 9.66], "Si68": [4.75, 8.65, 10.75], "Si69": [10.28, 0.93, 3.62], "Si72": [10.27, 2.94, 1.34], "Si73": [4.92, 10.72, 3.85], "Si76": [6.98, 8.1, 6.09], "Si86": [6.84, 9.54, 2.81], "Si87": [4.02, 3.53, 10.81], "Si88": [3.71, 10.41, 6.92], "Si92": [3.99, 5.96, 8.97], "Si94": [9.74, 10.19, 8.48], "Si96": [0.93, 9.1, 2.73], "Si97": [5.41, 8.32, 8.31], "Si103": [6.49, 3.02, 1.07], "Si107": [7.47, 9.51, 10.4], "Si108": [1.13, 0.43, 7.85], "Ba110": [9.19, 0.14, 0.67]}}]}